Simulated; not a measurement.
{"formula": "YZrF7", "space_group": "P2_1", "property": "Seebeck coefficient against doping and temperature", "of": {"carriers": "electrons"}, "method": {"name": "Boltzmann equation at a constant relaxation time, on r²SCAN's bands with spin–orbit coupling", "program": "The DFT code and BoltzTraP2 26.3.1", "known_error": "In our only tests with gaps over 1 eV in r²SCAN, on three oxides and TiCoSb, whose gaps reach 2.2 eV, it fell short of all 14 measured coefficients, typically by a third. Our checks add no k-points between the lines that a note describes, so a value can occasionally be off by several times what they show, above all where many bands cross near an edge, as in a supercell."}, "notes": ["Each mass is that of one parabolic band with as many electrons and the same conductivity or Seebeck coefficient.", "While one sign of carrier conducts, the coefficient depends on how the relaxation time changes with energy, and not on its length. The second set of values has scattering in proportion to the density of states, which in doped crystals missed measurements by more, nearly always falling short, and sometimes had the wrong sign.", "Doping only moves the Fermi level in the static crystal's bands, which is crude at 10²¹ per cm³. Phonon drag and polarons are left out, and whether the crystal can be so doped or so heated isn't calculated.", "The remaining notes are on the crystal's structure and ground state.", "The gap of a halide in r²SCAN is typically 25 to 35% too narrow, by our tests."], "caution": "Some of these results are doubtful; see the notes after them.", "values": {"net_doping_per_cm3": [1e+18, 1e+19, 1e+20, 1e+21], "seebeck_coefficient_microvolt_per_K": {"300 K": [-682, -484, -289, -111], "600 K": [-759, -561, -363, -168], "900 K": [-802, -604, -406, -208]}, "seebeck_coefficient_with_scattering_by_density_of_states_microvolt_per_K": {"300 K": [-620, -422, -228, -63], "600 K": [-711, -513, -315, -123], "900 K": [-764, -565, -367, -169]}, "seebeck_coefficient_by_axis_microvolt_per_K": {"best conducting": {"300 K": [-683, -485, -290, -112], "600 K": [-760, -562, -364, -169], "900 K": [-803, -604, -406, -208]}, "second": {"300 K": [-684, -486, -290, -111], "600 K": [-758, -560, -362, -166], "900 K": [-800, -602, -403, -205]}, "third": {"300 K": [-616, -418, -222, -53], "600 K": [-751, -553, -358, -190], "900 K": [-844, -646, -449, -263]}}, "conductivity_over_relaxation_time_1e18_per_ohm_m_s": {"300 K": [0.0076, 0.076, 0.74, 6.1], "600 K": [0.0043, 0.043, 0.42, 3.6], "900 K": [0.0024, 0.024, 0.24, 2.1]}, "conductivity_over_relaxation_time_by_axis_1e18_per_ohm_m_s": {"best conducting": {"300 K": [0.011, 0.11, 1.1, 9.3], "600 K": [0.0066, 0.065, 0.64, 5.5], "900 K": [0.0037, 0.037, 0.36, 3.2]}, "second": {"300 K": [0.011, 0.11, 1.1, 8.9], "600 K": [0.0061, 0.061, 0.6, 5.1], "900 K": [0.0034, 0.034, 0.34, 3.0]}, "third": {"300 K": [0.00052, 0.0052, 0.047, 0.22], "600 K": [0.0002, 0.002, 0.02, 0.15], "900 K": [0.00012, 0.0012, 0.012, 0.11]}}, "fermi_level_above_the_conduction_band_bottom_eV": {"300 K": [-0.14, -0.08, -0.02, 0.06], "600 K": [-0.36, -0.24, -0.12, 0.01], "900 K": [-0.6, -0.42, -0.25, -0.06]}, "conductivity_mass_in_electron_masses": {"300 K": [3.7, 3.7, 3.8, 4.6], "600 K": [6.5, 6.6, 6.7, 7.9], "900 K": [12, 12, 12, 13]}, "seebeck_mass_in_electron_masses": {"300 K": [4.3, 4.3, 4.3, 4.1], "600 K": [3.9, 3.9, 3.9, 3.6], "900 K": [3.6, 3.6, 3.6, 3.4]}, "highest_power_factor_over_relaxation_time_1e10_W_per_m_K2_s": {"300 K": 8.8, "600 K": 10, "900 K": 9.1}, "doping_at_that_power_factor_per_cm3": {"300 K": 5e+20, "600 K": 7e+20, "900 K": 1e+21}, "seebeck_coefficient_at_that_power_factor_microvolt_per_K": {"300 K": -167, "600 K": -194, "900 K": -208}, "gap_of_these_bands_eV": 6.87}, "structure": {"cell": {"a": 6.038, "b": 5.767, "c": 8.218, "beta": 103.09}, "sites": [["Y", "2a", 0.1521, 0, 0.1869], ["Zr", "2a", 0.316, 0.9925, 0.7258], ["F", "2a", 0.0378, 0.2933, 0.0179], ["F", "2a", 0.0686, 0.2314, 0.7087], ["F", "2a", 0.1004, 0.721, 0.7095], ["F", "2a", 0.2657, -0.0017, 0.4759], ["F", "2a", 0.3626, 0.9909, 0.9755], ["F", "2a", 0.4375, 0.2535, 0.265], ["F", "2a", 0.4311, 0.7294, 0.2541]], "relaxed_in": "r²SCAN", "starting_structure": "a calculated one from the Materials Project"}, "ground_state": {"method": "r²SCAN", "program": "dft", "energy_above_hull_meV_per_atom": 19, "magnetic_order": "none"}, "notes_on_the_results": {"notes": ["The bands have a gap of 6.87 eV, against a gap of 6.87 eV without spin–orbit coupling.", "Within 0.3 eV of their bottom, the conduction bands have minima at Γ (one valley), at the zone-boundary point k = (0, 0, 0.5) (one valley, 0.04 eV higher), at a point near k = (0.27, 0, −0.17) (one valley, in one spin–orbit branch, 0.21 eV higher), at the zone-boundary point k = (0, 0, 0.5) (one valley, in one spin–orbit branch, 0.22 eV higher) and further off at other points. Here k is in the reciprocal axes of the conventional cell. Valleys with a barrier of under 15 meV between them count as one. Where the coupling parts the spins, a valley that is named for a point may lie beside it. Where two bands cross, the interpolation can make the crossing look like a valley.", "The sums count the calculated bands' states within 1.2 eV of the band edges, with BoltzTraP2's limit on the Fermi function's argument (fd._FD_XMAX) set to 60. For the second set, our script finds the mean squared velocity at each energy in bins of 0.005 meV, on up to eight randomly shifted k-meshes.", "BoltzTraP2 interpolated the bands from 200 k-points that symmetry leaves distinct, and misses further points near the edges by about 1 meV. The crystal's lattice planes lie up to 8.0 Å apart, so each k-point near a band edge was put on a line of 16 across the zone, at right angles to those planes. As a check, the sums were repeated with lines of half as many, and with a Fourier series that is smoother from one line to the next, each time with other random shifts. That changes the given tables of Seebeck coefficients and conductivities by 4% or less, with a coefficient's size taken as at least 86 μV/K and at most 500.", "The values without an axis are for grains of all orientations side by side. In so low a symmetry the axes are the conductivity's principal ones, which are found anew at each doping and temperature. It can conduct under 5% as well along the third as it does at best, so the coefficient there is of little use.", "The highest power factor is sought among the dopings of 10¹⁷ to 10²¹ per cm³ that give the coefficient the carriers' own sign, and leave the Fermi level within 0.5 eV of the gap. At 900 K it is still rising at one of those limits.", "The remaining notes are on the crystal's structure and ground state.", "Another structure of this formula, one built by analogy in space group P2_1/c, lies 5 meV per atom below the crystal."]}, "run_times": {"this_property": ["r²SCAN+SOC single point with band energies, 2 runs (18 atoms, 36 k-points): 36 s (bands at 55 k-points) and 64 s (bands at 49 k-points) on 16 vCPUs (Intel Xeon).", "r²SCAN+SOC single point with band energies (18 atoms, 36 k-points, bands at 142 k-points): 2.7 min on 16 vCPUs (Intel Xeon).", "BoltzTraP2, band interpolation and Boltzmann transport, 3 runs (18 atoms, 44 bands): from 69 s (104 irreducible k-points) to 1.7 min (200 irreducible k-points) on 4 vCPUs (AMD EPYC), summing to 4.1 min.", "BoltzTraP2, band interpolation and search for valleys (18 atoms, 44 bands, 64 irreducible k-points): 3 s on 4 vCPUs (AMD EPYC).", "Together these used 87 vCPU-minutes."]}}